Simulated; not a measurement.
{"formula": "Y5ZrAg4", "space_group": "P4/mmm", "property": "magnetic ground state among collinear orders", "method": {"name": "r²SCAN", "program": "dft", "known_error": "On metals with no moment on V to Ni or in an f shell in our tests, it told rightly whether a magnet has a net moment or is an antiferromagnet in 4 of 7, gave moments to 7 of 18 that have no magnetic order, and made weak magnets' moments several times too large. Its competing phases and elements may have used any of our builds. Put on one zero, their energies agreed within 0.13 meV per atom in nine of ten, but about one magnetic run in fifty ended in another state."}, "notes": ["The moments are spins alone, and a site's is that within a sphere whose radius is about 0.4 of its atom's shortest bond."], "caution": "Some of these results are doubtful; see the notes after them.", "values": {"magnetic_order": "antiferromagnetic", "kind_of_order_is_decided_in_this_method": true, "net_moment_μB_per_formula_unit": 0.0, "site_moments_μB": {"Zr": [0.71, -0.71]}, "list_of_orders": [{"order": "the ground state's order (spins opposed in all of the Zr–Zr pairs at 3.57 Å and none at 19.27 Å)", "energy_meV_per_magnetic_atom": -37}, {"order": "spins opposed in all of the Zr–Zr pairs at 3.57 Å and all at 19.27 Å", "energy_meV_per_magnetic_atom": -26}, {"order": "spins opposed in half of the Zr–Zr pairs at 3.57 Å and none at 19.27 Å (0.3 μB on Zr)", "energy_meV_per_magnetic_atom": -7.1}, {"order": "no moments", "energy_meV_per_magnetic_atom": 0}]}, "structure": {"cell": {"a": 3.579, "c": 19.258}, "sites": [["Y", "1a", 0, 0, 0], ["Y", "2g", 0, 0, 0.1912], ["Y", "2g", 0, 0, 0.3839], ["Zr", "1d", 0.5, 0.5, 0.5], ["Ag", "2h", 0.5, 0.5, 0.0948], ["Ag", "2h", 0.5, 0.5, 0.2878]], "relaxed_in": "r²SCAN", "starting_structure": "a calculated one from the Alexandria database"}, "ground_state": {"method": "r²SCAN", "program": "dft", "energy_above_hull_meV_per_atom": 39}, "notes_on_the_results": {"notes": ["By their coarse meshes of k-points, the list's energies can be several meV off.", "Spins are opposed in all of the Zr–Zr pairs at 3.58 Å and in none at 5.06 Å. The spins form alternating (110) layers, 2.5 Å apart. Only some starts reach its moments, and DFT often gives such a metal moments that the real one lacks, so this one's may not be real.", "This is the lowest state found from nine collinear starts. The list's distances and energies, per Zr, are from rougher runs with fewer k-points, on the structure relaxed from parallel spins. With the two compared states relaxed and with the full k-points, this state lies 32 meV per Zr below the state without moments."]}}